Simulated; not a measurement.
{"formula": "CaMnTi(PO4)3", "space_group": "Cc", "property": "surface energy and band edges", "of": {"face": "(1 1 -1)", "terminations": ["CaO2 (out of Ca2O3), with O at 0.99 Å beneath it as cut", "CaO (out of Ca2O3), with O at 0.25 Å beneath it as cut"]}, "method": {"name": "r²SCAN+U (U = 1.7 eV on Mn and 1.4 eV on Ti) on a slab", "program": "dft"}, "notes": ["The cut shares one plane's atoms unevenly between the two sides, and a face that ends in a whole plane can have very different values.", "The slab's two sides differ, so its energy and stress are their means, and any pair of numbers is in the order of the terminations.", "With a U, the d or f electrons at a face may have several states, and no other was sought.", "The slab is bare and stoichiometric. A learned potential (PET-OMat) chose its cut.", "The remaining notes are on the crystal's structure and ground state.", "In our tests on oxides, the gap in r²SCAN with a U missed measured ones by 0.5 eV on average, and was about as often too wide as too narrow.", "r²SCAN+U can choose the wrong magnetic order, or give one to a crystal that really has none."], "caution": "Some of these results are doubtful; see the notes after them.", "values": {"mean_surface_energy_J_per_m2": null, "ionisation_energy_eV": null, "electron_affinity_eV": null}, "structure": {"cell": {"a": 14.923, "b": 8.519, "c": 8.888, "beta": 125.41}, "sites": [["Ca", "4a", -0.002, 0.2456, 0.0003], ["Mn", "4a", 0.1442, 0.2452, 0.4345], ["Ti", "4a", 0.3532, 0.2516, 0.0531], ["P", "4a", 0.1022, 0.1023, 0.7462], ["P", "4a", 0.2464, 0.463, 0.2327], ["P", "4a", 0.3939, 0.1043, 0.745], ["O", "4a", 0.0101, 0.1835, 0.748], ["O", "4a", 0.0908, 0.1287, 0.5694], ["O", "4a", 0.0924, 0.0765, 0.2599], ["O", "4a", 0.1645, 0.3558, 0.2297], ["O", "4a", 0.1834, 0.4343, 0.5618], ["O", "4a", 0.2109, 0.1651, 0.9186], ["O", "4a", 0.2906, 0.1635, 0.5683], ["O", "4a", 0.3127, 0.4372, 0.9122], ["O", "4a", 0.3343, 0.3644, 0.2347], ["O", "4a", 0.3981, 0.1456, 0.9187], ["O", "4a", 0.4016, 0.0767, 0.2448], ["O", "4a", 0.4903, 0.1757, 0.7513]], "relaxed_in": "r²SCAN+U (U = 1.7 eV on Mn and 1.4 eV on Ti)", "starting_structure": "a calculated one from the Materials Project", "slab": {"atoms": 108, "thickness_A": 18.4, "surface_cell": {"a": 8.59, "b": 8.72, "gamma": 89.3}}}, "ground_state": {"method": "r²SCAN+U", "program": "dft", "energy_above_hull_meV_per_atom": 15, "magnetic_order": "ferromagnetic"}, "notes_on_the_results": {"notes": ["Those differ slightly, which adds to the error of any difference between the runs, and can by itself fail a check.", "As cut, the slab seems to have an electric field inside, from a polar cut or from charge that passes between its sides, and it wasn't relaxed. Another termination of this face needn't have one. Such a field tilts a slab's levels, and makes its energy depend on its thickness. So its figures are unreliable, and none is given as a value.", "The cut breaks 8.0 Ca–O (2.37 to 2.41 Å), 2.7 Mn–O (1.92 to 2.22 Å) and 2.7 Ti–O (2.03 to 2.05 Å) bonds per nm², for the two new faces together.", "The remaining notes are on the crystal's structure and ground state.", "The gap depends on the magnetic order: on the k-points of the final runs in r²SCAN+U, an order with opposed spins at +4.4 meV per Mn has a gap about 0.4 eV wider than the given order's."], "on_the_method": {"known_error": "None applies, since it gives no value."}}, "run_times": {"this_property": ["The learned potential PET-OMat, first guess at the structure, which DFT may not use (36 atoms): 18 s on 4 vCPUs (AMD EPYC).", "The learned potential PET-OMat, screening and relaxations of candidate slabs, 6 runs: from 9 s (at most 96 atoms) to 20 min (at most 200 atoms, 11 faces) on 16 vCPUs, summing to 37 min.", "r²SCAN+U single point, with its SCF unconverged (180 atoms, 6 k-points, spin-polarised, cell with vacuum): 1.8 h on 32 vCPUs (Intel Xeon).", "r²SCAN+U single point, out of memory, 3 runs (180 atoms, spin-polarised, cell with vacuum): from 17 s (6 k-points) to 95 s (35 k-points) on 32 vCPUs, summing to 3.0 min.", "r²SCAN+U single point, 4 runs (spin-polarised, cell with vacuum): from 25 min (108 atoms, 49 k-points) to 92 min (180 atoms, 6 k-points) on 32 vCPUs, summing to 4.1 h.", "r²SCAN+U single point, 2 runs (108 atoms, 9 k-points, spin-polarised, cell with vacuum): 16 to 33 min each on 16 vCPUs.", "r²SCAN+U single point, 6 runs (36 atoms, spin-polarised): from 48 s (36 k-points) to 13 min (539 k-points) on 16 vCPUs (Intel Xeon), summing to 27 min.", "r²SCAN+U single point with band energies (36 atoms, 16 k-points, bands at 1 k-point, spin-polarised): 21 s on 16 vCPUs (Intel Xeon).", "HSE06 single point (36 atoms, 16 k-points, spin-polarised): 2.4 min on 16 vCPUs (Intel Xeon).", "Together these used 222 vCPU-hours.", "These runs were for 4 cuts of its faces together."]}}